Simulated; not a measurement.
{"material": "amorphous In₄₂Zn₃₃Sn₂₅ oxide", "family": "amorphous oxide semiconductors", "design": {"base": "In", "second": "Zn", "second_percent": 33, "third": "Sn", "third_percent": 25, "fourth": null, "fourth_percent": 0}, "nominal_atomic_percent": {"In": 17.07, "O": 59.35, "Sn": 10.16, "Zn": 13.41}, "method": "One cell of this glass, which learned potentials quenched from the melt and DFT then relaxed. One cell's values scatter about the glass's. Springs kept the hot anions from pairing. So fast a quench leaves more disorder than a real glass has, and the composition may really crystallise or unmix. VASP then calculated the cells in r²SCAN+rVV10 at one k-point, without spin. A cell counts as relaxed if no force is over 0.15 eV/Å. A learned potential proposes how the ions follow a strain or a field, and directions in which it slides are pinned. That can leave one cell's modulus a fifth too high. The moduli are Voigt's averages, an upper bound. Neighbours are counted within 1.32 times the cation's usual distance to its three nearest anions, and their means are over the cations. The mean bond length averages each kind of bond's median. The formation energy is from the elements' crystals and molecules, whose runs had their own cutoff and k-meshes, with no correction. The electrons' responses are plain r²SCAN's. ε∞ is from our DFT code, by perturbation theory on a 3×3×3 mesh, with the cells as VASP had relaxed them. The ions' part of κ is VASP's, with Born charges from a finite field at one k-point. The spectrum is VASP's, of independent electrons on a 3×3×3 mesh, with the empty bands raised by HSE06's shift. Tauc's line is fitted where α is 30,000 to 200,000 per cm, and no gap is given where it ends well below the cells' lowest transitions. The index is at 633 nm, from our DFT code's ε∞, with that spectrum's dispersion.", "check_against_measurements": {"summary": "Against measurements on dense films and bulk glasses of oxides and oxynitrides, this method's mean error, and its root-mean-square error in a change, were: density 1% low and 5% (45 cases); Young's modulus 18% low and 21% (29 cases); index 1% high and 3% (34 cases); dielectric constant κ 3% low and 37% (76 cases); Tauc gap 13% low and 23% (31 cases, and 1 with no value). Over amorphous materials of all sorts, they were 1% high and 2% for 50 bond lengths, and 1% high and 13% for 53 coordination numbers. No formation energy or thermal conductivity was compared. Those cases had ε∞ from VASP's finite field at one k-point, so the index and κ with our DFT code's ε∞ haven't been compared with measurements.", "properties": {"density": {"bar": "met", "least_change_taken_as_resolved": "12%"}, "Young's modulus": {"bar": "missed, with an error in a change of 21% (23% among films), against a bar of 11% and 64% for predicting no change", "least_change_taken_as_resolved": "26%"}, "refractive index": {"bar": "missed, with an error in a change of 4.1% among films, against a bar of 3.5% and 19% for predicting no change", "least_change_taken_as_resolved": "7%"}, "dielectric constant κ": {"bar": "missed, with an error in a change of 37% (45% among films), against a bar of 15% and 90% for predicting no change", "least_change_taken_as_resolved": "57%"}, "mean bond length": {"bar": "missed, with an error in a change of 2.7% among films, against a bar of 2% and 22% for predicting no change", "least_change_taken_as_resolved": "4%"}, "mean coordination number": {"bar": "missed, with an error in a change of 13% (15% among films), against a bar of 10% and 69% for predicting no change", "least_change_taken_as_resolved": "17%"}}}, "atoms_in_the_cell": {"In": 16, "O": 57, "Sn": 10, "Zn": 13}, "density_g_per_cm3": 6.508, "youngs_modulus_gpa": 89.785, "mean_coordination": 5.256, "mean_bond_length_angstrom": 2.089, "formation_energy_ev_per_atom": -1.715, "static_dielectric_constant": 16.025, "refractive_index": 2.176, "bulk_modulus_gpa": 91.417, "shear_modulus_gpa": 33.595, "electronic_dielectric_constant": 4.419, "hse06_gap_between_levels_at_gamma_ev": 2.012, "failures": [], "structure_from_the_learned_potential": {"cubic_cell_side_angstrom": 10.695, "positions_angstrom": {"In": [[5.744, 6.043, 7.98], [1.128, 0.104, 5.695], [9.448, 8.749, 4.755], [7.679, 10.601, 2.152], [5.153, 8.94, 1.739], [0.696, 5.852, 4.625], [8.678, 5.856, 6.35], [6.88, 3.265, 0.149], [7.426, 1.075, 5.155], [3.519, 3.781, 5.434], [6.078, 7.646, 4.602], [4.469, 1.525, 2.752], [6.216, 4.249, 3.908], [7.963, 8.768, 10.17], [0.202, 8.588, 1.587], [9.005, 3.406, 2.626]], "O": [[9.172, 6.847, 8.373], [9.742, 7.503, 3.027], [4.429, 8.36, 3.634], [3.747, 2.142, 6.898], [4.94, 10.082, 8.313], [4.389, 5.299, 3.98], [3.863, 9.666, 0.152], [8.162, 9.956, 8.43], [3.108, 1.178, 9.707], [1.57, 5.176, 2.936], [8.762, 1.706, 6.729], [9.757, 4.392, 4.519], [10.262, 7.064, 5.866], [9.607, 5.219, 1.554], [6.454, 10.071, 0.273], [0.9, 10.659, 1.187], [7.055, 8.252, 2.715], [3.013, 5.079, 0.783], [2.4, 7.07, 4.896], [8.14, 1.867, 1.301], [5.703, 4.6, 9.619], [0.715, 1.588, 7.158], [0.521, 4.859, 10.056], [5.104, 2.13, 0.733], [2.872, 9.79, 5.958], [1.527, 4.16, 5.751], [6.455, 7.878, 8.899], [6.223, 2.086, 8.944], [8.635, 10.543, 4.018], [6.06, 10.524, 5.959], [7.399, 5.991, 4.268], [0.461, 1.672, 4.454], [4.957, 2.633, 4.426], [0.65, 9.549, 4.021], [5.777, 0.004, 2.895], [7.877, 6.884, 0.358], [2.855, 0.224, 3.436], [4.162, 5.02, 6.965], [0.06, 2.595, 1.728], [10.287, 9.621, 6.652], [7.094, 4.552, 1.979], [4.894, 6.871, 1.523], [7.043, 4.761, 6.911], [9.783, 4.123, 7.334], [5.159, 7.662, 6.536], [1.7, 6.92, 7.883], [2.764, 2.524, 2.05], [2.162, 7.973, 2.232], [7.716, 8.147, 5.934], [8.488, 4.102, 9.703], [3.97, 6.702, 9.142], [9.159, 9.79, 0.901], [10.011, 1.646, 9.505], [10.575, 7.619, 10.388], [7.681, 2.764, 4.114], [0.607, 9.857, 8.964], [2.846, 3.714, 9.141]], "Sn": [[2.593, 8.915, 4.059], [1.328, 1.296, 2.644], [3.252, 6.189, 2.533], [8.074, 6.495, 2.34], [9.801, 0.388, 8.022], [9.439, 5.875, 10.23], [0.132, 8.022, 8.163], [10.53, 3.051, 5.84], [5.101, 0.623, 9.963], [6.564, 9.13, 7.318]], "Zn": [[10.368, 3.444, 9.09], [4.267, 0.334, 6.552], [2.276, 2.128, 8.207], [4.344, 8.488, 9.367], [7.811, 3.248, 7.917], [4.661, 3.4, 8.289], [0.953, 4.454, 1.288], [3.245, 6.825, 6.636], [4.738, 5.777, 0.025], [3.283, 3.096, 0.247], [9.849, 1.026, 0.587], [2.266, 5.573, 9.229], [2.03, 10.378, 10.288]]}}, "structure_relaxed_by_dft": {"cubic_cell_side_angstrom": 10.688, "positions_angstrom": {"In": [[5.726, 6.034, 7.975], [1.121, 0.105, 5.695], [9.438, 8.745, 4.753], [7.685, 10.591, 2.153], [5.146, 8.947, 1.75], [0.683, 5.856, 4.604], [8.672, 5.862, 6.362], [6.887, 3.26, 0.138], [7.388, 1.078, 5.133], [3.515, 3.779, 5.427], [6.071, 7.635, 4.602], [4.474, 1.526, 2.749], [6.215, 4.245, 3.904], [7.94, 8.767, 10.164], [0.207, 8.58, 1.586], [9.006, 3.399, 2.619]], "O": [[9.168, 6.86, 8.378], [9.743, 7.488, 3.032], [4.433, 8.374, 3.645], [3.727, 2.137, 6.881], [4.929, 10.072, 8.311], [4.386, 5.288, 3.969], [3.857, 9.665, 0.165], [8.142, 9.956, 8.424], [3.106, 1.182, 9.7], [1.57, 5.174, 2.926], [8.743, 1.708, 6.713], [9.749, 4.393, 4.5], [10.261, 7.065, 5.869], [9.601, 5.21, 1.556], [6.447, 10.073, 0.281], [0.905, 10.648, 1.192], [7.059, 8.253, 2.719], [3.025, 5.072, 0.778], [2.397, 7.062, 4.878], [8.132, 1.863, 1.302], [5.708, 4.59, 9.612], [0.701, 1.592, 7.156], [0.527, 4.841, 10.044], [5.111, 2.126, 0.735], [2.856, 9.77, 5.965], [1.522, 4.156, 5.725], [6.447, 7.865, 8.896], [6.224, 2.072, 8.93], [8.636, 10.545, 4.023], [6.046, 10.52, 5.963], [7.394, 5.984, 4.271], [0.469, 1.672, 4.448], [4.965, 2.622, 4.432], [0.645, 9.541, 4.01], [5.793, 0.016, 2.922], [7.89, 6.889, 0.362], [2.863, 0.222, 3.43], [4.157, 5.015, 6.957], [0.064, 2.586, 1.72], [10.274, 9.617, 6.648], [7.075, 4.553, 1.969], [4.902, 6.876, 1.535], [7.034, 4.76, 6.906], [9.777, 4.135, 7.319], [5.15, 7.657, 6.532], [1.711, 6.935, 7.885], [2.769, 2.524, 2.052], [2.171, 7.969, 2.226], [7.709, 8.139, 5.937], [8.484, 4.115, 9.694], [3.971, 6.692, 9.156], [9.157, 9.768, 0.899], [9.96, 1.647, 9.496], [10.621, 7.594, 10.388], [7.687, 2.771, 4.115], [0.597, 9.862, 8.962], [2.846, 3.709, 9.131]], "Sn": [[2.59, 8.911, 4.058], [1.332, 1.297, 2.643], [3.25, 6.186, 2.529], [8.071, 6.486, 2.341], [9.776, 0.394, 8.008], [9.451, 5.874, 10.231], [0.136, 8.026, 8.159], [10.516, 3.053, 5.824], [5.096, 0.624, 9.956], [6.549, 9.123, 7.315]], "Zn": [[10.353, 3.437, 9.074], [4.25, 0.326, 6.557], [2.259, 2.129, 8.199], [4.332, 8.481, 9.367], [7.808, 3.233, 7.899], [4.658, 3.388, 8.281], [0.959, 4.438, 1.279], [3.234, 6.837, 6.629], [4.761, 5.766, 0.042], [3.285, 3.085, 0.243], [9.85, 1.017, 0.583], [2.276, 5.573, 9.238], [2.027, 10.366, 10.279]]}}, "run_times": ["r²SCAN response to a field in our DFT code, 4 runs (96 to 103 atoms): 27 to 31 s each on one H100."]}